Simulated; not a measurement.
{"formula": "SiAs4Se8", "space_group": "F-43m", "property": "point defect", "of": {"defect": "F on Se's site", "site": ["Se", "16e", 0.1207, 0.1207, 0.1207]}, "method": {"name": "r²SCAN+rVV10 supercell at one k-point, searched from several starting structures in PBEsol, corrected for its size, and set against HSE06's band edges", "program": "VASP 6.6.1, with our DFT code for the band edges and the permittivity, and pydefect 0.10.1 for the correction"}, "notes": ["Charges from +1 to −1 were calculated, in a supercell of 52 atoms whose images lie 10.9 Å apart. There, at one mean-value k-point, away from Γ, VASP relaxed eleven defect structures with PBEsol, and then, with r²SCAN+rVV10, the best at each charge that the defect held. A relaxation stops, often at its first step in the second functional, once it is predicted to gain under 4 meV more in the first or 8 meV in the second, and that gain is counted. One that runs out of steps may have up to 50 meV left. The size correction (after Kumagai and Oba) uses a static permittivity of 28. Of two sites it is on the one that is lowest at a charge of +1, by 1.23 eV in PBEsol. Its other charges were started only there, and on another site its levels may differ.", "F₂ is taken as no richer than at 1000 K and 1 bar, and all else is at 0 K."], "caution": "Some of these results are doubtful; see the notes after them.", "structure": {"cell": {"a": 10.911}, "sites": [["Si", "4a", 0, 0, 0], ["As", "16e", 0.3853, 0.3853, 0.3853], ["Se", "16e", 0.1207, 0.1207, 0.1207], ["Se", "16e", 0.6193, 0.6193, 0.6193]], "relaxed_in": "r²SCAN+rVV10", "starting_structure": "a calculated one from the Open Quantum Materials Database"}, "values": {"host_band_gap_eV": 1.03, "stable_charges": [1, -1], "transition_levels": [{"charges": "+1/-1", "above_valence_band_eV": 0.93, "below_conduction_band_eV": 0.1}], "formation_energy_with_fermi_level_at_valence_band_top_eV": {"+1": -0.01, "-1": 1.85}, "formation_energy_with_fermi_level_in_mid_gap_eV": 0.51, "growth_for_these_energies": {"favours_the_defect": "most", "chemical_potentials_from_elements_at_0_K_eV": {"F": -3.99, "Se": -0.23}, "in_equilibrium_with": ["the phases into which the crystal would decompose, in its place", "elemental As", "solid As₂Se₃ from the Materials Project", "solid SiSe₂ (structure by analogy)", "solid SiF₄ from the Materials Project"]}}, "ground_state": {"method": "r²SCAN+rVV10", "program": "our DFT code", "energy_above_hull_meV_per_atom": 49, "magnetic_order": "none"}, "notes_on_the_results": {"notes": ["Aligned by the mean electrostatic potential, HSE06's valence-band top lies 0.15 eV below r²SCAN+rVV10's, and its conduction-band bottom 0.18 eV above r²SCAN+rVV10's, whose gap is 0.69 eV with the supercell's settings. Unless it is said below, a deep level stays put while those edges move, so its depth changes by that edge's shift.", "The level (+1/−1) takes more than one electron at once (negative U), and there the charge 0 lies 0.10 eV higher by a hydrogen-like estimate.", "At a charge of +1, it has 1 Si at 1.62 Å, where Se had 1 Si at 2.28 Å, and lies 0.7 Å off the site. At a charge of −1, it has 1 Si at 1.62 Å, where Se had 1 Si at 2.28 Å, and lies 0.8 Å off the site, and 2 As atoms have moved 0.8 Å off their sites.", "These energies put the crystal 49 meV per atom above its competing phases of other formulas, so it is taken as level with them, which narrows the chemical potentials' range or fixes them.", "The level (+1/−1) lies so near the conduction-band bottom that the charge −1 may not be stable. Only the nearest neighbours are listed, so longer bonds may be left out.", "The remaining notes are on the crystal's structure and ground state.", "At its size, the gap in r²SCAN+rVV10 is typically 20 to 40% too narrow, by our tests, and can be under half the real one."], "on_the_method": {"known_error": "Twenty donors' levels were 0.15 eV from measured ones on average, but the seven deeper than 0.1 eV were 0.4 off and the worst 1.4; formation energies were 0.5 eV off for Schottky and Frenkel pairs, nearly all in halides, and a like calculation of neutral oxygen vacancies was 0.8 eV off."}}, "run_times": {"this_property": ["Our DFT code, r²SCAN single point, 2 runs (13 atoms): 17 s (5×5×5 k-mesh) and 18 s (3×3×3 k-mesh) on 4 vCPUs (Intel Xeon Platinum 8259CL).", "Our DFT code, r²SCAN single point with band energies, 2 runs (13 atoms, 4×4×4 k-mesh): 17 s (bands at 21 k-points) and 30 s (bands at 34 k-points) on 4 vCPUs.", "Our DFT code, HSE06 single point (13 atoms, 4×4×4 k-mesh): 64 s on 16 vCPUs (AMD EPYC).", "Our DFT code, r²SCAN single point with band energies (13 atoms, 4×4×4 k-mesh, bands at 4 k-points): 14 s on 4 vCPUs (AMD EPYC).", "Our DFT code, r²SCAN DFPT Γ-point phonons, permittivity and Born charges with their ground state (13 atoms, 4×4×4 k-mesh, 6×6×6 k-mesh for the density and further k-points of its own for the field's response): 80 s on 16 vCPUs (AMD EPYC).", "pydefect, finite-size charge corrections, 13 runs: 2 to 3 s each on 4 vCPUs, summing to 33 s.", "Its runs, timed or not, include those on the perfect crystal, and any on an element, but not those behind its hull of competing phases."]}}